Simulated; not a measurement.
{"formula": "ScNi3As2", "space_group": "C2/m", "property": "electric field gradients and quadrupole couplings", "method": {"name": "r²SCAN", "program": "our DFT code", "known_error": "In our tests on 74 crystals, 83 quadrupole couplings of various elements lay typically 10% from the measured ones, and within 25% four times in five, though small ones can be far off."}, "notes": ["The gradients are for atoms at rest. Vzz is the tensor's principal value of largest size. A coupling is the size of eQVzz/h, for the isotope's tabulated quadrupole moment Q (Stone, IAEA, INDC(NDS)-0833, 2021). A site's number counts its element's sites in the structure's order."], "caution": "Some of these results are doubtful; see the notes after them.", "values": {"sites": {"Sc1": {"Vzz_1e21_V_per_m2": 2.97, "asymmetry": 0.46, "isotope": "45Sc", "quadrupole_coupling_size_MHz": 15.8, "highest_NQR_line_MHz": 3.31}, "Sc2": {"Vzz_1e21_V_per_m2": 1.08, "asymmetry": 0.75, "isotope": "45Sc", "quadrupole_coupling_size_MHz": 5.77, "highest_NQR_line_MHz": 1.16}, "Ni1": {"Vzz_1e21_V_per_m2": -5.55, "asymmetry": 0.56, "isotope": "61Ni", "quadrupole_coupling_size_MHz": 21.7, "highest_NQR_line_MHz": 11.4}, "Ni2": {"Vzz_1e21_V_per_m2": -4.64, "asymmetry": 0.43, "isotope": "61Ni", "quadrupole_coupling_size_MHz": 18.2, "highest_NQR_line_MHz": 9.37}, "Ni3": {"Vzz_1e21_V_per_m2": -0.95, "asymmetry": 0.42, "isotope": "61Ni", "quadrupole_coupling_size_MHz": 3.73, "highest_NQR_line_MHz": 1.92}, "Ni4": {"Vzz_1e21_V_per_m2": 1.91, "asymmetry": 0.53, "isotope": "61Ni", "quadrupole_coupling_size_MHz": 7.49, "highest_NQR_line_MHz": 3.92}, "Ni5": {"Vzz_1e21_V_per_m2": -2.07, "asymmetry": 0.24, "isotope": "61Ni", "quadrupole_coupling_size_MHz": 8.11, "highest_NQR_line_MHz": 4.09}, "As1": {"Vzz_1e21_V_per_m2": 2.86, "asymmetry": 0.54, "Vzz_axis": "at 88° to its shortest bond (to Ni)", "isotope": "75As", "quadrupole_coupling_size_MHz": 21.5, "highest_NQR_line_MHz": 11.3}, "As2": {"Vzz_1e21_V_per_m2": -3.85, "asymmetry": 0.22, "Vzz_axis": "towards a neighbouring Ni", "isotope": "75As", "quadrupole_coupling_size_MHz": 29.0, "highest_NQR_line_MHz": 14.6}, "As3": {"Vzz_1e21_V_per_m2": 5.19, "asymmetry": 0.68, "Vzz_axis": "towards a neighbouring Ni", "isotope": "75As", "quadrupole_coupling_size_MHz": 39.1, "highest_NQR_line_MHz": 21.0}}}, "structure": {"cell": {"a": 15.228, "b": 3.721, "c": 9.196, "beta": 106.5}, "sites": [["Sc", "2a", 0, 0, 0], ["Sc", "4i", 0.1541, 0, 0.6999], ["Ni", "2d", 0, 0.5, 0.5], ["Ni", "4i", 0.042, 0, 0.3356], ["Ni", "4i", 0.2158, 0, 0.3895], ["Ni", "4i", 0.321, 0, 0.0306], ["Ni", "4i", 0.3811, 0, 0.8012], ["As", "4i", 0.1987, 0, 0.1336], ["As", "4i", 0.36, 0, 0.5399], ["As", "4i", 0.4604, 0, 0.2111]], "relaxed_in": "r²SCAN", "starting_structure": "a calculated one from the Alexandria database"}, "ground_state": {"method": "r²SCAN", "program": "our DFT code", "energy_above_hull_meV_per_atom": 6, "magnetic_order": "none"}, "notes_on_the_results": {"notes": ["By Löwdin's projections, As1's p orbital along the axis of Vzz holds 1.33 electrons, and the two across it 1.34 each on average; As2's p orbital along the axis of Vzz holds 1.34 electrons, and the two across it 1.31 each on average; As3's p orbital along the axis of Vzz holds 1.29 electrons, and the two across it 1.35 each on average. These counts move charge from anions to cations, so they compare only between sites with like neighbours, and to about 0.03 electron. In our tests an imbalance of under 0.2 electron followed the gradient poorly.", "The gradient at Ni1, Ni2, Ni3, Ni4 and Ni5 is less sure than the known error says. In our repeats of gradients over 0.3 × 10²¹ V/m² that passed our other checks, our DFT code's and VASP's sizes differed by over a quarter at 17 of 48 sites of Ni and 12 of 44 of Ir, against 4% of all others.", "At Sc1, Sc2, Ni1, Ni2, Ni3, Ni4 and Ni5, a coarser mesh of k-points may change the gradient by up to a quarter, or by 0.04 × 10²¹ V/m² where it is small."]}, "run_times": {"this_property": ["Our DFT code, r²SCAN single point with electric field gradients, 2 runs (18 atoms): 35 s (400 k-points) and 70 s (960 k-points) on 16 vCPUs (AMD EPYC).", "Our DFT code, r²SCAN single point (18 atoms, 400 k-points): 95 s on 16 vCPUs (Intel Xeon).", "Together these used 53 vCPU-minutes."]}}